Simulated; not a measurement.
{"formula": "Bi2O2Se", "space_group": "C2/c", "property": "electronic permittivity and Born charges", "method": {"name": "HSE06 perturbation theory, with the ions held, on the structure from r²SCAN+rVV10", "program": "dft", "known_error": "In our tests of HSE06 on 19 crystals without moments, the electronic permittivity was typically 2% from the measured one, and at worst 35% too low."}, "notes": ["Those differ slightly, which adds to the error of any difference between the runs, and can by itself fail a check.", "The indices and the reflectance, at normal incidence, hold well below the gap and above the vibrations, and the polarisability is by Clausius and Mossotti's relation. A single permittivity is a mean over directions, and the single index and the reflectance follow from the mean electronic permittivity. The principal indices are listed lowest first, and the birefringence is their spread.", "Tensors have x along a and y in the plane of a and b, and a Born tensor is that of the atom at its site's listed position, with a row for each direction of the field.", "The structure's stability wasn't tested in HSE06.", "The values leave out spin–orbit coupling.", "The remaining notes are on the crystal's structure and ground state.", "Without spin–orbit coupling, the gap in r²SCAN+rVV10 of a compound of Pb, Bi or Po can be far wider than the real one, as it is in PbTe and Bi₂Te₃.", "With spin–orbit coupling a gap in r²SCAN+rVV10 is usually too narrow, so it needn't be nearer the real one than the gap without."], "caution": "Some of these results are doubtful; see the notes after them.", "values": {"electronic_permittivity": 9.58, "refractive_index": 3.1, "principal_refractive_indices": [2.861, 3.065, 3.343], "birefringence": 0.482, "reflectance_below_the_gap": 0.262, "electronic_polarisability_Å3_per_formula_unit": 17.4, "electronic_permittivity_tensor": [[9.14, 0, -1.4], [0, 9.39, 0], [-1.4, 0, 10.2]], "born_charges_e": [{"site": "Bi", "mean": 5.09, "tensor": [[4.83, 0.07, -0.55], [0.25, 5.2, -0.08], [-0.93, 0.49, 5.23]]}, {"site": "O", "mean": -3.43, "tensor": [[-3.41, -0.28, 0.19], [-0.52, -3.48, 1.59], [0.79, 0.95, -3.4]]}, {"site": "Se", "mean": -3.32, "tensor": [[-2.84, 0, 0.72], [0, -3.43, 0], [0.28, 0, -3.67]]}]}, "measured": ["Measured on Bi2O2Se (I4/mmm): electronic permittivity 13.3 (single crystal, in the basal plane, infrared reflectivity fit)."], "structure": {"cell": {"a": 9.985, "b": 6.789, "c": 6.963, "beta": 123.51}, "sites": [["Bi", "8f", 0.1355, 0.1845, 0.1679], ["O", "8f", 0.1146, 0.0965, 0.4808], ["Se", "4e", 0, 0.576, 0.25]], "relaxed_in": "r²SCAN+rVV10", "starting_structure": "a calculated one from the Alexandria database"}, "ground_state": {"method": "r²SCAN+rVV10", "program": "dft", "energy_above_hull_meV_per_atom": 127, "magnetic_order": "none"}, "notes_on_the_results": {"notes": ["The field's k-mesh was a little too coarse. So HSE06's response is corrected by two thirds of the change that r²SCAN shows from that mesh to a converged one, since HSE06's electronic permittivity changed by about that share in our tests. Uncorrected, the mean electronic permittivity is 9.42.", "Light that passes straight through the layers has indices of 3.065 and 3.343, which differ by 0.278.", "Where the gap without exact exchange is narrow or closed, as it is here, HSE06's electronic permittivity can be far off. In our test on PbS, as HSE06 relaxed it, it was 24% too low.", "The remaining notes are on the crystal's structure and ground state.", "The crystal lies 127 meV per atom above another structure of this formula, one from the Materials Project in space group I4/mmm."]}, "run_times": {"this_property": ["HSE06 single point (10 atoms, 24 k-points): 13 s on 16 vCPUs (AMD EPYC).", "HSE06 DFPT permittivity and Born charges with their ground state (10 atoms, 24 k-points): 9.0 min on 16 vCPUs (AMD EPYC).", "HSE06 DFPT permittivity and Born charges with their ground state (10 atoms, 84 k-points): 17 min on 32 vCPUs (AMD EPYC).", "r²SCAN DFPT permittivity and Born charges with their ground state (10 atoms, 24 k-points): 2.1 min on 4 vCPUs (AMD EPYC).", "r²SCAN DFPT permittivity and Born charges with their ground state (10 atoms, 84 k-points): 1.8 min on 16 vCPUs (AMD EPYC).", "r²SCAN DFPT permittivity and Born charges with their ground state (10 atoms, 80 k-points, further k-points of its own for the field's response): 47 s on 16 vCPUs (AMD EPYC).", "Together these used 12 vCPU-hours."]}}